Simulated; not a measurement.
{"formula": "CaTiO3", "space_group": "Pm-3m", "property": "relaxed structure and ground state", "method": {"name": "HSEsol", "program": "dft", "in_general": "The crystal is relaxed with density functional theory in a plane-wave PAW code, using HSEsol, a hybrid of PBEsol with a quarter of exact exchange at short range, with spin. DFT starts from a learned potential's guess (PET-MAD or PET-OMat) where that lies near the starting structure, and from the starting structure too where the guess goes far. A few collinear magnetic orders are tried wherever a moment survives, and the relaxation keeps the starting symmetry unless such an order lowers it. All this is at 0 K, for perfectly ordered crystals, without zero-point energy, spin–orbit coupling, a Hubbard U or long-range dispersion forces. Here r²SCAN relaxes each crystal first and searches its magnetic orders. HSEsol then relaxes it again on a coarser k-mesh, and its energy is corrected to the usual mesh by the change that r²SCAN shows between the two. In HSE06, where we tested it, that leaves an error of about 2 meV per atom in an insulator, and up to 20 in a metal. Where both functionals give a crystal no moments and a gap of over 0.15 eV, and r²SCAN shows that the coarser mesh displaces its structure, that is corrected in the same way.", "caveats": ["HSEsol keeps HSE06's screening length, which HSE06's authors chose partly by its agreement with 13 solids' measured band gaps, and this crystal may have been among them."]}, "structure": {"cell": {"a": 3.815}, "sites": [["Ca", "1a", 0, 0, 0], ["Ti", "1b", 0.5, 0.5, 0.5], ["O", "3c", 0, 0.5, 0.5]], "relaxed_in": "HSEsol", "starting_structure": "a calculated one from the Materials Project", "before_relaxation": {"space_group": "Pm-3m", "cell": {"a": 3.889}, "sites": [["Ca", "1a", 0, 0, 0], ["Ti", "1b", 0.5, 0.5, 0.5], ["O", "3c", 0, 0.5, 0.5]]}}, "values": {"volume_Å3_per_atom": 11.1, "density_g_per_cm3": 4.07, "formation_energy_eV_per_atom": -3.322, "band_gap_eV": 3.41, "least_direct_gap_eV": 3.91, "magnetic_order": "none"}, "notes_on_the_results": {"notes": ["Relaxed CaTiO₃: space group Pm-3m, 5 atoms in the primitive cell, 11.10 Å³ per atom, 4.07 g/cm³", "Neighbours: Ca has 12 O at 2.70 Å [CaO₁₂ cuboctahedron]. Ti has 6 O at 1.91 Å [TiO₆ octahedron]. O has 2 Ti at 1.91 Å (180° apart) and 4 Ca at 2.70 Å. The shortest Ca–Ti distance is 3.30 Å, Ca–Ca 3.81 Å and Ti–Ti 3.81 Å.", "Formation energy: −3.322 eV per atom, from fcc Ca (space group Fm-3m), ω-Ti (space group P6/mmm, ferrimagnetic in the lowest state that our search found in HSEsol, unlike the real metal; HSEsol puts this form 27 meV per atom lower than hcp Ti) and O₂ molecules.", "Magnetism: no moments.", "r²SCAN had relaxed the crystal to 11.43 Å³ per atom.", "Band gap (HSEsol): 3.41 eV, indirect, from R to Γ. The least direct gap is 3.91 eV, at Γ. On this structure r²SCAN's gap is 2.39 eV, and its least direct gap is 2.84 eV."], "on_the_method": {"caveats": ["At room temperature the crystal is orthorhombic, so a measurement may be of that form and not of this one."]}}, "run_times": {"this_calculation": ["r²SCAN single point, 4 runs (5 atoms): from 3 s (256 k-points, spin-polarised) to 5 s (686 k-points) on 4 vCPUs, summing to 16 s.", "r²SCAN relaxation (5 atoms, 256 k-points, 4 steps): 3 s on 4 vCPUs (AMD EPYC).", "HSEsol relaxation (5 atoms, 5×5×5 k-mesh, 4 steps): 38 s on 16 vCPUs (AMD EPYC).", "r²SCAN single point with band energies, 2 runs (5 atoms, 256 k-points): 4 s (bands at 72 k-points) and 4 s (bands at 16 k-points) on 4 vCPUs (Intel Xeon).", "HSEsol single point (5 atoms, 256 k-points): 4 s on 16 vCPUs (AMD EPYC).", "Together these used 13 vCPU-minutes."]}}